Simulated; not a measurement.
{"formula": "YFeIrGe2", "space_group": "I-4m2", "property": "magnetic ordering temperature, exchange couplings and magnons", "method": {"name": "r²SCAN linear response, with a classical Monte Carlo", "program": "The DFT code and UppASD 6.0.2"}, "notes": ["The spins are turned slightly, with all the electrons free to relax, and the energy is mapped on E = −Σ J e·e over pairs of unit vectors, so a positive J favours parallel spins.", "The response is on a k-mesh of 576 points, with 112 empty bands and a smearing of 0.1 eV.", "The model leaves out anisotropy, which can hold a collinear order against a small gain.", "The Curie–Weiss temperature is much rougher than an ordering temperature, and can have the wrong sign where couplings compete.", "A coupling's neighbours are the number of such pairs that an atom of its first site has, on average.", "The values leave out spin–orbit coupling.", "The remaining notes are on the crystal's structure and ground state.", "r²SCAN puts the magnetic metals Cr, Fe and Co too low in energy beside many of their compounds, so one that has been made can seem unstable, most of all where that element is among its competing phases.", "r²SCAN can give a metal moments that are too large, or that the real one lacks, and can choose the wrong order."], "caution": "Some of these results are doubtful; see the notes after them.", "structure": {"cell": {"a": 4.043, "c": 10.481}, "sites": [["Y", "2a", 0, 0, 0], ["Fe", "2c", 0, 0.5, 0.25], ["Ir", "2d", 0, 0.5, 0.75], ["Ge", "4e", 0, 0, 0.3805]], "relaxed_in": "r²SCAN", "starting_structure": "a calculated one from the Alexandria database"}, "values": {"neel_temperature_K": null, "mean_field_temperature_K": null, "curie_weiss_temperature_K": -651, "model_keeps_the_order": false, "magnon_bandwidth_meV": null, "mean_spins_with_what_they_induce_μB": {"Fe": 2.32}, "chief_couplings": [{"pair": "Fe–Fe", "distance_Å": 4.04, "neighbours": 2, "spins": "opposed", "J_meV": -26.9}, {"pair": "Fe–Fe", "distance_Å": 4.04, "neighbours": 2, "spins": "parallel", "J_meV": -0.1}, {"pair": "Fe–Fe", "distance_Å": 5.72, "neighbours": 4, "spins": "opposed", "J_meV": -20.5}, {"pair": "Fe–Fe", "distance_Å": 5.97, "neighbours": 4, "spins": "opposed", "J_meV": -1.9}, {"pair": "Fe–Fe", "distance_Å": 5.97, "neighbours": 4, "spins": "parallel", "J_meV": -0.4}, {"pair": "Fe–Fe", "distance_Å": 8.09, "neighbours": 2, "spins": "parallel", "J_meV": -1.4}, {"pair": "Fe–Fe", "distance_Å": 8.09, "neighbours": 2, "spins": "parallel", "J_meV": 0.8}, {"pair": "Fe–Fe", "distance_Å": 8.27, "neighbours": 8, "spins": "half opposed", "J_meV": -2.1}, {"pair": "Fe–Fe", "distance_Å": 8.27, "neighbours": 8, "spins": "half opposed", "J_meV": -1.0}, {"pair": "Fe–Fe", "distance_Å": 9.04, "neighbours": 4, "spins": "parallel", "J_meV": 1.0}, {"pair": "Fe–Fe", "distance_Å": 9.04, "neighbours": 4, "spins": "opposed", "J_meV": -0.9}]}, "ground_state": {"method": "r²SCAN", "program": "dft", "energy_above_hull_meV_per_atom": 80, "magnetic_order": "antiferromagnetic"}, "notes_on_the_results": {"notes": ["In this calculation it is a metal.", "All of one atom's couplings add up to: Fe +145 meV. In such a sum each counts as positive where it favours this order. The model fades them out between 7 and 14 Å, and each sum is of the faded ones, though the chief couplings are given whole. Pairs that the crystal's symmetry relates have different couplings in this order, which no Heisenberg model on a rigid lattice would give. One cause may be that the order strains the cell, so that the pairs' lengths differ from those listed by up to 0.08 Å. The couplings are therefore averaged for all but the magnons, and then add up to: Fe +80.3 meV. In the model, parallel spins lie 124 meV per spin above this order, with the structure held.", "Cooled in UppASD, the model ends in a spiral or canted state, 0.63 meV per spin below this order. That gain is 1.5% of the cooled state's energy. In that state the Fe–Fe pairs at 4.04 Å that are opposed in this order have a mean cosine of +0.98, and the Fe–Fe pairs at 4.04 Å that are parallel in this order have a mean cosine of −0.98.", "In a classical Monte Carlo (UppASD) the cooled state orders at 151 K, against 315 K in mean field. Since that state isn't the collinear order that was calculated, neither of its temperatures is given as a value. Couplings from small turns may not hold so far from the calculated order, so they suggest only that turning some spins would lower it.", "The remaining notes are on the crystal's structure and ground state.", "In its magnetic order, a distortion strains the crystal by up to 1.1% and shifts atoms by up to 0.06 Å, which is averaged out in the structure that is given."]}, "run_times": {"this_property": ["r²SCAN single point (10 atoms, 108 k-points, spin-polarised, light settings): 14 s on 4 vCPUs (AMD EPYC).", "r²SCAN single point with exchange couplings (10 atoms, 576 k-points, spin-polarised): 32 min on 16 vCPUs (AMD EPYC).", "UppASD, classical Heisenberg Monte Carlo temperature scan with the model's ground state and spin waves (2 spins and 142 couplings per cell, supercells of some thousands of spins): 19 s on 16 vCPUs (Intel Xeon).", "Together these used 8.7 vCPU-hours."]}}